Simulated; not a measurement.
{"formula": "ZrV2O6", "space_group": "Cm", "property": "a calculation that gave no result", "of": {"calculation": "a slab", "settings": {"faces": 3, "most_electrons": 3000, "hybrid_electrons": 1650, "states": true, "thickness": 12, "hybrid": true}, "face": "(1 0 0)", "cut": "1 of 2"}, "method": {"name": "a slab, for the crystal as relaxed in r²SCAN+U (U = 1 eV on V)", "program": "dft"}, "notes": ["The remaining notes are on the crystal's structure and ground state.", "r²SCAN+U can choose the wrong magnetic order, or give one to a crystal that really has none.", "A U can give moments to a compound with one d electron that really has none, as it does the metal SrVO₃, and VO₂, whose ions really pair."], "caution": "Some of these results are doubtful; see the notes after them.", "structure": {"cell": {"a": 9.677, "b": 3.642, "c": 6.553, "beta": 118.35}, "sites": [["Zr", "2a", 0, 0, 0], ["V", "2a", 0.165, 0, 0.6087], ["V", "2a", 0.8012, 0, 0.3581], ["O", "2a", 0.0132, 0, 0.6849], ["O", "2a", 0.2367, 0, 0.3525], ["O", "2a", 0.3469, 0, 0.8836], ["O", "2a", 0.6303, 0, 0.0659], ["O", "2a", 0.7109, 0, 0.5765], ["O", "2a", 0.9512, 0, 0.278]], "relaxed_in": "r²SCAN+U (U = 1 eV on V)", "starting_structure": "a calculated one from the Alexandria database"}, "ground_state": {"method": "r²SCAN+U", "program": "dft", "energy_above_hull_meV_per_atom": 63, "magnetic_order": "antiferromagnetic"}, "notes_on_the_results": {"notes": ["Those differ slightly, which adds to the error of any difference between the runs, and can by itself fail a check.", "The slab of (1 0 0) gave no values. A run needed more time or memory than it was given."]}, "run_times": {"this_calculation": ["The learned potential PET-OMat, first guess at the structure, which DFT may not use (18 atoms): 7 s on 4 vCPUs (AMD EPYC).", "The learned potential PET-OMat, screening and relaxations of candidate slabs, 7 runs: from 86 s (at most 96 atoms, 1 face) to 7.8 min (at most 96 atoms, 14 faces) on 16 vCPUs, summing to 23 min.", "r²SCAN+U single point (90 atoms, 9 k-points, spin-polarised, cell with vacuum): 29 min on 16 vCPUs (AMD EPYC).", "r²SCAN+U single point (144 atoms, 6 k-points, spin-polarised, cell with vacuum): 39 min on 32 vCPUs (AMD EPYC).", "r²SCAN+U single point, 14 runs (spin-polarised): from 13 s (18 atoms, 60 k-points) to 22 min (90 atoms, 64 k-points, cell with vacuum) on 16 vCPUs (AMD EPYC), summing to 84 min.", "r²SCAN+U single point, 2 runs (spin-polarised, cell with vacuum): 25 min (108 atoms, 56 k-points) and 33 min (144 atoms, 40 k-points) on 32 vCPUs (AMD EPYC).", "r²SCAN+U relaxation in a fixed cell, 6 runs (spin-polarised): from 31 s (18 atoms, 63 k-points, 8 steps) to 23 min (90 atoms, 25 k-points, cell with vacuum, 11 steps) on 16 vCPUs (AMD EPYC), summing to 66 min.", "r²SCAN+U single point, with its SCF unconverged, 2 runs (90 atoms, 9 k-points, spin-polarised, cell with vacuum): 39 to 65 min each on 16 vCPUs (AMD EPYC).", "r²SCAN+U single point, with its SCF unconverged (144 atoms, 6 k-points, spin-polarised, cell with vacuum): 60 min on 32 vCPUs (AMD EPYC).", "r²SCAN+U single point, unfinished, 2 runs (90 atoms, 9 k-points, spin-polarised, cell with vacuum): 5.0 h each on 32 vCPUs (AMD EPYC).", "r²SCAN+U single point, out of memory (144 atoms, 6 k-points, spin-polarised, cell with vacuum): 12 s on 32 vCPUs (Intel Xeon).", "r²SCAN+U single point with band energies (18 atoms, 36 k-points, bands at 1 k-point, spin-polarised): 20 s on 4 vCPUs (AMD EPYC).", "HSE06 single point with band energies (18 atoms, 36 k-points, bands at 4 k-points, spin-polarised): 73 s on 16 vCPUs (AMD EPYC).", "Together these used 486 vCPU-hours."]}}